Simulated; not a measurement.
{"formula": "KVO3", "space_group": "Pbcm", "property": "band gap", "method": {"name": "HSE06, without phonons or spin–orbit coupling, but for the values that name the coupling", "program": "dft"}, "notes": ["Coordinates of k are in the reciprocal axes of the conventional cell."], "values": {"band_gap_eV": 4.65, "gap_type": "direct", "valence_top_at": "zone-boundary point k = (0.5, 0, 0)", "conduction_bottom_at": "zone-boundary point k = (0.5, 0, 0)", "least_direct_gap_eV": 4.65, "band_gap_with_spin_orbit_eV": 4.65}, "measured": ["Measured: band gap 3.1 eV (powder, 295 K, diffuse reflectance)."], "structure": {"cell": {"a": 5.189, "b": 10.683, "c": 5.653}, "sites": [["K", "4d", 0.0616, 0.1041, 0.25], ["V", "4d", 0.4761, 0.8396, 0.25], ["O", "4c", 0.4126, 0.25, 0], ["O", "4d", 0.1594, 0.851, 0.25], ["O", "4d", 0.3932, 0.4787, 0.25]], "relaxed_in": "r²SCAN", "starting_structure": "a measured one from the Crystallography Open Database"}, "ground_state": {"method": "r²SCAN", "program": "dft", "energy_above_hull_meV_per_atom": 0, "band_gap_eV": 3.42, "magnetic_order": "none"}, "notes_on_the_results": {"notes": ["The valence bands are as high at a point near k = (0.5, 0, 0.33), to within 0.01 eV.", "Spin–orbit coupling doesn't change the gap in r²SCAN on this structure, and so is taken not to change HSE06's."], "on_the_method": {"known_error": "In our tests on 35 oxides of early transition metals to which it gave over 4 eV, HSE06's gap was always wider than the measured one, mostly an edge of absorption, by 1.0 eV on average."}}, "run_times": {"this_property": ["HSE06 single point with band energies (20 atoms, 18 k-points, bands at 7 k-points): 22 s on 16 vCPUs (AMD EPYC).", "r²SCAN+SOC single point with band energies (20 atoms, 36 k-points, with a search for the band edges over many further k-points): 15 s on 16 vCPUs (AMD EPYC).", "Together these used 9.9 vCPU-minutes.", "Of these, the runs added for a study of the band edges with spin–orbit coupling (methods run: r²SCAN+SOC) used 4.0 vCPU-minutes.", "A calculation may also rest on runs that weren't added for it."]}}